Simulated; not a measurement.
{"formula": "Ca3CuGe2", "space_group": "Pnma", "property": "relaxed structure and formation energy", "method": {"name": "r²SCAN", "program": "dft", "known_error": "On alloys and other crystals with few anions or none in our tests, it missed measured formation enthalpies by 0.05 eV per atom and volumes by 1.5% on average. Its competing phases and elements may have used any of our builds. Put on one zero, their energies agreed within 0.13 meV per atom in nine of ten, but about one magnetic run in fifty ended in another state."}, "notes": ["A learned potential took the relaxation's first steps, and DFT finished it. No distortion of lower symmetry was looked for, except any that an order of spins or orbitals brings, so the crystal may be unstable against one.", "The hull is built from a list of measured and predicted phases of these elements, in the same method. Most of those were relaxed by a learned potential and then loosely by DFT, which in a few left the potential's cell as it was.", "In our tests the cohesive energies of 22 transition metals missed by 0.4 eV per atom on average, and a compound carries its elements' errors in proportion.", "The states at the Fermi level are averaged over about 0.1 eV.", "A label such as Ca1 counts that element's sites, in the structure's order.", "The formation energy is relative to fcc Ca, fcc Cu and diamond Ge.", "Our list of phases has no other structure of this formula, so none was compared."], "values": {"formation_energy_eV_per_atom": -0.585, "energy_above_hull_meV_per_atom": 35, "cohesive_energy_eV_per_atom": 3.57, "band_gap_eV": 0.0, "states_at_fermi_level_per_eV_per_atom": 0.61, "unenhanced_sommerfeld_coefficient_mJ_per_K2_per_mol_of_atoms": 1.43, "density_g_per_cm3": 3.69, "volume_Å3_per_atom": 24.68, "magnetic_order": "none", "dimensions_of_bonding": 3, "is_polar": false, "nearest_neighbours_Å": {"Cu–Ge": 2.47, "Ca–Cu": 2.95}, "neighbours": {"Ca1": "1 Cu at 3.08 Å, 5 Ge (2 at 3.11, 2 at 3.15 and 1 at 3.28 Å) and 5 Ca (2 at 3.85, 2 at 3.87 and 1 at 3.94 Å)", "Ca2": "2 Cu at 2.95 Å, 4 Ge (2 at 3.03, 1 at 3.10 and 1 at 3.14 Å) and 5 Ca (1 at 3.67, 2 at 3.78 and 2 at 3.85 Å)", "Ca3": "3 Cu (1 at 3.05 and 2 at 3.06 Å), 5 Ge (1 at 3.07, 2 at 3.13 and 2 at 3.14 Å) and 6 Ca at 3.67 to 3.94 Å", "Cu": "3 Ge (1 at 2.47 and 2 at 2.49 Å) and 6 Ca at 2.95 to 3.08 Å", "Ge1": "1 Cu at 2.47 Å and 7 Ca at 3.03 to 3.28 Å", "Ge2": "2 Cu at 2.49 Å (114° apart) and 7 Ca at 3.07 to 3.14 Å"}, "lowest_mixture_of_other_formulas": [{"formula": "Ca2Ge", "space_group": "Pnma", "share_of_atoms": 0.5, "formation_energy_eV_per_atom": -0.723, "structure_is_from": "the Materials Project"}, {"formula": "CaCuGe", "space_group": "Pnma", "share_of_atoms": 0.5, "formation_energy_eV_per_atom": -0.515, "structure_is_from": "the Materials Project"}], "energy_above_that_mixture_meV_per_atom": 35}, "structure": {"cell": {"a": 11.813, "b": 4.179, "c": 11.997}, "sites": [["Ca", "4c", 0.0562, 0.25, 0.1239], ["Ca", "4c", 0.2075, 0.25, 0.8032], ["Ca", "4c", 0.3829, 0.25, 0.0558], ["Cu", "4c", 0.1297, 0.25, 0.3703], ["Ge", "4c", 0.3019, 0.25, 0.4864], ["Ge", "4c", 0.4696, 0.25, 0.8142]], "relaxed_in": "r²SCAN", "before_relaxation": {"source": "a calculated one from the Alexandria database", "space_group": "Pnma", "cell": {"a": 12.01, "b": 4.058, "c": 12.369}, "sites": [["Ca", "4c", 0.054, 0.25, 0.1249], ["Ca", "4c", 0.2089, 0.25, 0.7983], ["Ca", "4c", 0.3821, 0.25, 0.0536], ["Cu", "4c", 0.1317, 0.25, 0.3724], ["Ge", "4c", 0.3057, 0.25, 0.4859], ["Ge", "4c", 0.4739, 0.25, 0.8143]]}}, "notes_on_the_results": {"notes": ["The relaxed crystal is itself among the listed phases, one from Alexandria.", "No moments survive from a start with parallel spins."]}, "run_times": {"relaxation_and_ground_state": ["The learned potential PET-MAD, first guess at the structure, which DFT may not use (24 atoms): 11 s on 4 vCPUs (AMD EPYC).", "r²SCAN single point (24 atoms, 20 k-points, spin-polarised): 74 s on 4 vCPUs (Intel Xeon).", "r²SCAN single point, 3 runs (24 atoms): from 21 s (81 k-points, light settings) to 34 s (81 k-points, spin-polarised, light settings) on 16 vCPUs (Intel Xeon), summing to 85 s.", "r²SCAN relaxation, 2 runs (24 atoms, 5 steps): 19 s (84 k-points) and 43 s (144 k-points) on 16 vCPUs.", "r²SCAN single point with band energies (24 atoms, 90 k-points, bands at 94 k-points): 77 s on 16 vCPUs (Intel Xeon).", "Together these used 65 vCPU-minutes."]}}